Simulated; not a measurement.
{"formula": "C16H12NiO12", "space_group": "P-1", "property": "orbital make-up of the electronic states", "method": {"name": "r²SCAN+rVV10, with Löwdin's projections of the states", "program": "our DFT code", "known_error": "In our tests on 61 crystals, our DFT code and VASP agreed within 0.05 eV on a centre and 1 point on a share nine times in ten, but another choice of orbitals often changes a share by 10 to 60% of itself, and typically moves a centre by 0.1 eV, or by 0.3 for an early metal's d and 0.7 for a metal's p."}, "notes": ["Our DFT code projects the states on free atoms' orbitals, made orthogonal by Löwdin's method, and our own script averages over energy, so counts and shares are approximate.", "A shell's centre is the mean energy of the middle 80% of its filled states, over all its element's atoms, and its marks are the means around their 10% and 90% points. Its count includes its share of the bonds, so a formally empty shell has one too.", "What a shell has below the lowest energy that is counted, as in the 2s bands of N, O and F, is left out, so its count can be short.", "Energies are from the valence-band top, and states are counted down to −12 eV. A shell may have gaps between its marks, so its centre is a mean and needn't be a level. Weight in a distant band can pull a mark far out, and the centre too.", "The shares of the highest filled and the lowest empty state are means over any states that are degenerate with them. Those within 0.3 eV can differ, since a flatter band nearby can outweigh that state.", "The rest of the states lies in shells that aren't named, such as most elements' outer s, or in no orbital, as between the atoms. Most metals' empty p shells aren't projected on, so their neighbours' counts and shares take in part of that weight.", "The remaining notes are on the crystal's structure and ground state.", "Without a U, the gap in r²SCAN+rVV10 of a compound with moments on an open d shell can be several times too narrow.", "r²SCAN+rVV10 can choose the wrong magnetic order, or give one to a crystal that really has none."], "caution": "The crystal's structure or ground state is in some doubt; see the notes after the results.", "values": {"filled_shells": {"Ni 3d": {"electrons_per_atom": 8.2, "centre_eV": -0.98, "lower_mark_eV": -4.1, "upper_mark_eV": -0.1}, "H 1s": {"electrons_per_atom": 0.5, "centre_eV": -7.07, "lower_mark_eV": -9.0, "upper_mark_eV": -4.3}, "C 2p": {"electrons_per_atom": 2.3, "centre_eV": -5.71, "lower_mark_eV": -9.6, "upper_mark_eV": -1.8}, "O 2p": {"electrons_per_atom": 4.7, "centre_eV": -4.47, "lower_mark_eV": -8.2, "upper_mark_eV": -1.5}}, "shares_within_0.3_eV_of_the_valence_band_top_percent": {"Ni 3d": 74, "O 2p": 22, "C 2p": 2, "the rest": 2}, "shares_within_0.3_eV_of_the_conduction_band_bottom_percent": {"C 2p": 79, "O 2p": 18, "the rest": 3}, "shares_of_the_highest_filled_state_percent": {"Ni 3d": 88, "O 2p": 11, "the rest": 1}, "shares_of_the_lowest_empty_state_percent": {"C 2p": 79, "O 2p": 19, "the rest": 2}, "other_spins_edge_below_the_valence_band_top_eV": 0.04, "other_spins_edge_above_the_conduction_band_bottom_eV": 0.0, "top_and_bottom_have_opposite_spins": true}, "structure": {"cell": {"a": 4.904, "b": 6.287, "c": 12.21, "alpha": 76.31, "beta": 85.35, "gamma": 85.59}, "sites": [["Ni", "1a", 0, 0, 0], ["H", "2i", 0.091, 0.6109, 0.0666], ["H", "2i", 0.1274, 0.0904, 0.1835], ["H", "2i", 0.2717, 0.6537, 0.9552], ["H", "2i", 0.3509, 0.3461, 0.2209], ["H", "2i", 0.4046, 0.0267, 0.1206], ["H", "2i", 0.4252, 0.1065, 0.6583], ["C", "2i", 0.0513, 0.7851, 0.614], ["C", "2i", 0.0982, 0.5236, 0.4538], ["C", "2i", 0.1279, 0.3952, 0.3734], ["C", "2i", 0.2625, 0.6991, 0.4428], ["C", "2i", 0.3125, 0.3239, 0.8261], ["C", "2i", 0.3235, 0.4432, 0.2836], ["C", "2i", 0.4498, 0.7542, 0.3513], ["C", "2i", 0.4797, 0.624, 0.2722], ["O", "2i", 0.0507, 0.9081, 0.6769], ["O", "2i", 0.1906, 0.482, 0.8587], ["O", "2i", 0.2332, 0.7079, 0.0236], ["O", "2i", 0.2256, 0.1077, 0.1095], ["O", "2i", 0.2388, 0.8223, 0.5223], ["O", "2i", 0.2712, 0.1222, 0.8661]], "relaxed_in": "r²SCAN+rVV10", "starting_structure": "a measured one from the Crystallography Open Database"}, "ground_state": {"method": "r²SCAN+rVV10", "program": "our DFT code", "energy_above_hull_meV_per_atom": 132, "magnetic_order": "ferromagnetic", "kind_of_order_is_decided_in_this_method": false}, "notes_on_the_results": {"notes": ["The remaining notes are on the crystal's structure and ground state.", "Its volume ends 7% smaller than in the measured structure from which it began. The calculation leaves out thermal and zero-point expansion.", "The magnetic order is undecided, since the lowest states are too close to rank with confidence."]}, "run_times": {"this_property": ["Our DFT code, r²SCAN+rVV10 single point with density of states (41 atoms, 60 k-points, 540-point k-mesh for the density of states, spin-polarised): 2.8 min on 16 vCPUs (AMD EPYC)."]}}